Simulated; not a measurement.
{"formula": "Fe2Pd6B", "space_group": "Fm-3m", "property": "relaxed structure and formation energy", "method": {"name": "r²SCAN", "program": "dft", "known_error": "On magnetic metals in our tests, it missed measured formation enthalpies by 0.08 eV per atom and volumes by 2% on average. Its competing phases and elements may have used any of our builds. Put on one zero, their energies agreed within 0.13 meV per atom in nine of ten, but about one magnetic run in fifty ended in another state."}, "notes": ["A learned potential took the relaxation's first steps, and DFT finished it. No distortion of lower symmetry was looked for, except any that an order of spins or orbitals brings, so the crystal may be unstable against one.", "The hull is built from a list of measured and predicted phases of these elements, in the same method. Most of those were relaxed by a learned potential and then loosely by DFT, which in a few left the potential's cell as it was.", "In our tests the cohesive energies of 22 transition metals missed by 0.4 eV per atom on average, and a compound carries its elements' errors in proportion.", "The states at the Fermi level are averaged over about 0.1 eV.", "Our list of phases has no other structure of this formula, so none was compared.", "r²SCAN puts the magnetic metals Cr, Fe and Co too low in energy beside many of their compounds, so one that has been made can seem unstable, most of all where that element is among its competing phases. In our tests, the formation energies of CoSb, Co₂P, Zr₂Co, HfCo₂, FeGe, FeSi and Cr₃Si lay about 0.1 to 0.2 eV per atom above measured ones, but those of Pt's alloys with Cr or Fe (CrPt₃, FePt, FePt₃ and Fe₃Pt) lay about as far below.", "r²SCAN can give a metal moments that are too large, or that the real one lacks, and can choose the wrong order."], "caution": "Some of these results are doubtful; see the notes after them.", "values": {"formation_energy_eV_per_atom": -0.172, "energy_above_hull_meV_per_atom": 33, "cohesive_energy_eV_per_atom": 4.63, "band_gap_eV": 0.0, "states_at_fermi_level_per_eV_per_atom": 0.29, "unenhanced_sommerfeld_coefficient_mJ_per_K2_per_mol_of_atoms": 0.69, "density_g_per_cm3": 10.06, "volume_Å3_per_atom": 13.96, "magnetic_order": "antiferromagnetic", "kind_of_order_is_decided_in_this_method": true, "net_moment_μB_per_formula_unit": 0.0, "dimensions_of_bonding": 3, "is_polar": false, "nearest_neighbours_Å": {"Pd–B": 2.04, "Fe–Pd": 2.81}, "neighbours": {"Fe": "12 Pd at 2.81 Å [cuboctahedron]", "Pd": "1 B at 2.04 Å, 8 Pd (4 at 2.74 and 4 at 2.88 Å) and 4 Fe at 2.81 Å", "B": "6 Pd at 2.04 Å [BPd₆ octahedron]"}, "shortest_distances_of_other_pairs_Å": {"Fe–Fe": 3.98}, "lowest_mixture_of_other_formulas": [{"formula": "FePd2", "space_group": "I4/mmm", "share_of_atoms": 0.571, "formation_energy_eV_per_atom": -0.161, "structure_is_from": "Alexandria"}, {"formula": "Pd3B", "space_group": "Pnma", "share_of_atoms": 0.381, "formation_energy_eV_per_atom": -0.266, "structure_is_from": "the Materials Project"}, {"formula": "Fe2B", "space_group": "I4/mcm", "share_of_atoms": 0.048, "formation_energy_eV_per_atom": -0.243, "structure_is_from": "the Materials Project"}], "energy_above_that_mixture_meV_per_atom": 33}, "structure": {"cell": {"a": 7.951}, "sites": [["Fe", "8c", 0.25, 0.25, 0.25], ["Pd", "24e", 0.2564, 0, 0], ["B", "4a", 0, 0, 0]], "relaxed_in": "r²SCAN", "before_relaxation": {"source": "a calculated one from the Alexandria database", "space_group": "Fm-3m", "cell": {"a": 8.014}, "sites": [["Fe", "8c", 0.25, 0.25, 0.25], ["Pd", "24e", 0.2568, 0, 0], ["B", "4a", 0, 0, 0]]}}, "notes_on_the_results": {"notes": ["The formation energy is relative to ferromagnetic bcc Fe, fcc Pd (ferromagnetic in r²SCAN, unlike the real metal; the moments lower that metal by about 10 meV per Pd atom) and α-rhombohedral B.", "In its magnetic order, a distortion strains the crystal by up to 0.9% and shifts atoms by up to 0.01 Å, which is averaged out in the structure that is given.", "Its electrons could fill whole bands, but these overlap the next by at least 0.98 eV."]}, "run_times": {"relaxation_and_ground_state": ["The learned potential PET-OMat, first guess at the structure, which DFT may not use (9 atoms): 7 s on 4 vCPUs (Intel Xeon).", "r²SCAN single point, 6 runs (9 atoms, spin-polarised): from 19 s (432 k-points, light settings) to 61 s (7×7×7 k-mesh, light settings) on 4 vCPUs, summing to 3.2 min.", "r²SCAN relaxation (9 atoms, 7×7×7 k-mesh, spin-polarised, 4 steps): 25 s on 16 vCPUs (AMD EPYC).", "r²SCAN single point (9 atoms, 7×7×7 k-mesh, light settings): 10 s on 4 vCPUs (Intel Xeon).", "r²SCAN single point, 9 runs (18 atoms, spin-polarised): from 9 s (216 k-points, light settings) to 24 s (384 k-points) on 16 vCPUs (AMD EPYC), summing to 2.1 min.", "r²SCAN relaxation, 3 runs (18 atoms, spin-polarised, 5 steps): from 18 s (196 k-points) to 36 s (150 k-points) on 16 vCPUs, summing to 77 s.", "r²SCAN single point with band energies (18 atoms, 384 k-points, bands at 108 k-points, spin-polarised): 44 s on 16 vCPUs (AMD EPYC).", "Together these used 87 vCPU-minutes."]}}